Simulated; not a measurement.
{"formula": "Cr3B4", "space_group": "Immm", "property": "dilute substitutional solute", "of": {"solute": "Pt"}, "method": {"name": "r²SCAN supercell, relaxed in a fixed cell and corrected for its strain", "program": "dft", "known_error": "In pure non-magnetic metals, plain r²SCAN missed 22 measured heats of solution by 0.13 eV on average and up to 0.5, 32 changes of volume by 0.6 Å³ and up to 3.8, with transition metals' the worst, and 18 bindings with a vacancy by 0.07 eV and up to 0.2, and all three heats at saturation were 0.3 to 0.7 eV too high; no compound was checked; no magnet was checked in this functional."}, "notes": ["One atom of Pt took the place of one of Cr or B in an antiferromagnetic supercell of 84 atoms that repeats every 9.1 Å, and the atoms were relaxed in the fixed cell. Each of four unlike sites was calculated.", "An element's sites are numbered in the order in which the structure lists them.", "The remaining notes are on the crystal's structure and ground state.", "r²SCAN puts the magnetic metals Cr, Fe and Co too low in energy beside many of their compounds, so one that has been made can seem unstable, most of all where that element is among its competing phases.", "r²SCAN can give a metal moments that are too large, or that the real one lacks, and can choose the wrong order."], "caution": "The crystal's structure or ground state is in some doubt; see the notes after the results.", "values": {"replaces": "Cr", "site": ["Cr", "4j", 0.5, 0, 0.1853], "heat_of_solution_from_its_element_eV": 0.79, "chemical_potential_of_the_replaced_atom_for_that_heat_from_its_element_eV": -0.64, "heat_of_solution_at_saturation_eV": 1.12, "change_of_volume_Å3_per_solute_atom": 5.5}, "structure": {"cell": {"a": 2.913, "b": 3.066, "c": 12.849}, "sites": [["Cr", "2a", 0, 0, 0], ["Cr", "4j", 0.5, 0, 0.1853], ["B", "4i", 0, 0, 0.4337], ["B", "4j", 0.5, 0, 0.3592]], "relaxed_in": "r²SCAN", "starting_structure": "a measured one from the Crystallography Open Database"}, "ground_state": {"method": "r²SCAN", "program": "dft", "energy_above_hull_meV_per_atom": 11, "magnetic_order": "antiferromagnetic"}, "notes_on_the_results": {"notes": ["Its heat of solution on Cr2 is 0.79 eV, counted from fcc Pt (space group Fm-3m). That is for the growth of the host that favours the solute most, with a chemical potential, counted from the element at 0 K, of −0.64 eV for Cr, in equilibrium with solid CrB from the Materials Project and solid CrB₂ from the Materials Project. The heat would be 2.70 eV on Cr1, 4.44 eV on B2 and 4.59 eV on B1, in the growth that favours each. At saturation the heat on Cr2 is 1.12 eV, with chemical potentials, counted from the elements at 0 K, of −0.33 eV for Pt and −0.64 eV for Cr, in equilibrium with solid CrB from the Materials Project, solid CrB₂ from the Materials Project and solid Pt₂B (structure by analogy). That heat depends on how stable solid Pt₂B really is, for which only a predicted structure was used. The higher the heat at saturation, the less dissolves.", "With the Pt on Cr2, relaxing moves the nearest atoms: 7 B by 0.06 Å outwards on average. The Pt ends 0.07 Å off the site, and as nearest neighbours has 7 B at 2.23 to 2.29 Å. By the cell's stress and the host's bulk modulus, each atom of Pt would swell the crystal by 5.5 Å³, or 67% of a mean atom's volume. For the fixed cell's strain, 0.02 eV has been taken off its energy there. For a large misfit, larger cells changed the heats by up to 0.2 eV in our three tests, and may change them by more. The Pt itself has next to no moment. The cell has a net moment of 2.69 μB.", "On Cr1 the Pt would change the volume by +6.9 Å³, and has 12 B at 2.34 to 2.45 Å and 2 Cr at 2.78 Å. On B2 it would change the volume by +15.6 Å³, and has 2 B at 1.96 Å. On B1 it would change the volume by +16.7 Å³, and has 3 B at 1.95 to 1.99 Å.", "No site between the atoms was calculated. Each cell was relaxed again after the Pt had been pushed 0.3 Å off its place, so that no symmetry could hold it. That gained no more than 0.02 eV. A lower form may still have been missed. Zero-point motion and the entropy of vibrations are left out.", "The remaining notes are on the crystal's structure and ground state.", "In its magnetic order, a distortion strains the crystal by up to 0.5%, which is averaged out in the structure that is given."]}, "run_times": {"this_property": ["Choice of a supercell: 2 s on 16 vCPUs (AMD EPYC).", "r²SCAN single point (14 atoms, 1,296 k-points, spin-polarised): 1.8 min on 16 vCPUs (AMD EPYC).", "r²SCAN single point, 14 runs (spin-polarised): from 32 s (84 atoms, 24 k-points) to 20 min (84 atoms, 216 k-points) on 16 vCPUs (AMD EPYC), summing to 60 min.", "r²SCAN relaxation in a fixed cell, 13 runs (84 atoms, 24 k-points, spin-polarised): from 45 s (4 steps) to 4.7 min (6 steps) on 16 vCPUs (AMD EPYC), summing to 29 min.", "Together these used 24 vCPU-hours.", "Its runs, timed or not, include those on the perfect crystal, but not any shared ones behind its elements' energies and its competing phases."]}}